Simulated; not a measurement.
{"formula": "ZnIn2Se4", "space_group": "P3m1", "property": "electric field gradients and quadrupole couplings", "method": {"name": "r²SCAN+rVV10", "program": "dft", "known_error": "In our tests on 74 crystals, 83 quadrupole couplings of various elements lay typically 10% from the measured ones, and within 25% four times in five, though small ones can be far off."}, "notes": ["The gradients are for atoms at rest. Vzz is the tensor's principal value of largest size. A coupling is the size of eQVzz/h, for the isotope's tabulated quadrupole moment Q (Stone, IAEA, INDC(NDS)-0833, 2021). A site's number counts its element's sites in the structure's order.", "Spin–orbit coupling is left out, which can move the gradients at and beside In. In our tests it moved some heavy elements' by next to nothing, and Bi's in Bi₂Se₃ by over half."], "caution": "The crystal's structure or ground state is in some doubt; see the notes after the results.", "structure": {"cell": {"a": 4.036, "c": 12.936}, "sites": [["Zn", "1a", 0, 0, 0], ["In", "1b", "1/3", "2/3", 0.3705], ["In", "1c", "2/3", "1/3", 0.6919], ["Se", "1a", 0, 0, 0.2797], ["Se", "1a", 0, 0, 0.7966], ["Se", "1b", "1/3", "2/3", 0.0487], ["Se", "1b", "1/3", "2/3", 0.5685]], "relaxed_in": "r²SCAN+rVV10", "starting_structure": "a calculated one from the Alexandria database"}, "values": {"sites": {"Zn": {"Vzz_1e21_V_per_m2": 7.05, "asymmetry": 0.0, "isotope": "67Zn", "quadrupole_coupling_size_MHz": 20.8, "highest_NQR_line_MHz": 6.24}, "In1": {"Vzz_1e21_V_per_m2": -3.09, "asymmetry": 0.0, "Vzz_axis": "along c (towards a neighbouring Se)", "isotope": "115In", "quadrupole_coupling_size_MHz": 57.8, "highest_NQR_line_MHz": 9.63}, "In2": {"Vzz_1e21_V_per_m2": 3.65, "asymmetry": 0.0, "Vzz_axis": "along c", "isotope": "115In", "quadrupole_coupling_size_MHz": 68.0, "highest_NQR_line_MHz": 11.3}, "Se1": {"Vzz_1e21_V_per_m2": -7.57, "asymmetry": 0.0}, "Se2": {"Vzz_1e21_V_per_m2": -3.71, "asymmetry": 0.0}, "Se3": {"Vzz_1e21_V_per_m2": -13.3, "asymmetry": 0.0}, "Se4": {"Vzz_1e21_V_per_m2": 19.0, "asymmetry": 0.0}}}, "ground_state": {"method": "r²SCAN+rVV10", "program": "dft", "energy_above_hull_meV_per_atom": 64, "magnetic_order": "none"}, "notes_on_the_results": {"notes": ["By Löwdin's projections, In1's p orbital along the axis of Vzz holds 0.55 electrons, and the two across it 0.52 each on average; In2's p orbital along the axis of Vzz holds 0.53 electrons, and the two across it 0.54 each on average. These counts move charge from anions to cations, so they compare only between sites with like neighbours, and to about 0.03 electron. In our tests an imbalance of under 0.2 electron followed the gradient poorly.", "The remaining notes are on the crystal's structure and ground state.", "The crystal lies 64 meV per atom above another structure of this formula, a measured one (COD 1537376) in space group I-4.", "In r²SCAN+rVV10, a gap as narrow as this crystal's is often half the real one, or less."]}, "run_times": {"this_property": ["r²SCAN+rVV10 single point with electric field gradients (7 atoms, 225 k-points): 42 s on 4 vCPUs (Intel Xeon).", "r²SCAN+rVV10 single point (7 atoms, 225 k-points): 43 s on 4 vCPUs (Intel Xeon).", "Together these used 5.7 vCPU-minutes."]}}